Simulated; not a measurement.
{"title": "Co-reactant's ligand exchange, on α-cristobalite SiO₂(101) with 4.9 single silanols per nm²: first GeBr₄ binds at O–H and loses Br as HBr; and in this step H₂O replaces the grafted group's Br with OH, releasing HBr", "sort": "co-reactant's ligand exchange", "process": "Steps of this sort occur in a co-reactant's half-cycle of atomic layer deposition. These molecules and this surface are one of many combinations that were calculated for comparison, and need not be a working process.", "equation": "O–GeBr₃* + H₂O → O–GeBr₂(OH)* + HBr", "notation": "A star marks what is bound to the surface. The atoms before a grafted atom count the surface's hydrogens that its ligands have taken, and it may be bonded to more.", "surface": "α-cristobalite SiO₂(101) with 4.9 single silanols per nm², carrying the product of O–H* + GeBr₄ → O–GeBr₃* + HBr. Its Ge atom is bonded to one O of the face's own", "molecules": ["GeBr₄, germanium tetrabromide", "H₂O, water", "HBr, hydrogen bromide"], "series": [{"series": "on α-cristobalite SiO₂(101) with 4.9 single silanols per nm²: first MBr₄ binds at O–H and loses Br as HBr; and in this step H₂O replaces the grafted group's Br with OH, releasing HBr", "what_changes": "the central atom M", "here": "Ge"}, {"series": "on α-cristobalite SiO₂(101) with 4.9 single silanols per nm²: first GeL₄ binds at O–H and loses L as HL; and in this step H₂O replaces the grafted group's L with OH, releasing HL", "what_changes": "the ligand L", "here": "Br"}, {"series": "on α-cristobalite SiO₂(101) with 4.9 single silanols per nm²: first GeBr₄ binds at O–H and loses Br as HBr; and in this step HY replaces the grafted group's Br with Y, releasing HBr", "what_changes": "the molecule HY", "here": "H₂O"}, {"series": "on α-cristobalite SiO₂(101) with 4.9 single silanols per nm²: first GeBr₄ binds at O–H and loses Br as HBr; and in this step H₂O replaces the grafted group's Br with OH, releasing HBr, with or without a helper, whose own adsorption counts in energies from the gas", "what_changes": "the helping molecule", "here": "none"}], "method": {"slab": "The slab was cut from the bulk crystal, with two sheets of tetrahedra. Its lowest layers are held at the bulk's places, and their cut bonds are capped with H. Its top was annealed with the learned potential PET-MAD-S 1.6, and r²SCAN+rVV10 then chose among several forms. The cell has r²SCAN+rVV10's own lattice constants. For this record DFT relaxed all but the 40 held atoms of the slab's 115 (GeSi₃₂H₁₅O₆₄Br₃), in a periodic cell of 12.86 by 12.86 Å at 99° (1.63 nm²) that is 25 Å high. Any DFT that went into making the slab beforehand, as for its lattice constants, was done in our DFT code, another plane-wave PAW code.", "dft": "Plane-wave PAW DFT in VASP 6.6.1, with a cutoff of 500 eV, the Γ point alone, Gaussian smearing of 0.01 eV and a dipole correction. Each gas is one molecule in a box, at the same cutoff. The PAW datasets are VASP's Br_GW, Ge_d, H_GW, O_GW_new and Si, whose projectors are applied in real space on slabs. Structures were converged on r²SCAN+rVV10's own forces, to 0.03 eV/Å unless a doubt says otherwise, by our optimiser, in which a learned potential only chooses the next point. Each energy is then a single point from a fresh start, with its total moment held at a whole number. Where a closed shell on a slab had orbitals that polarise easily, or a narrow gap, a start with opposed moments was tried too, and a triplet if that won, if the gap was narrow or, in r²SCAN+rVV10, if one atom had filled and empty levels close together. A molecule with a small gap was tried at other total moments. Other methods began from r²SCAN+rVV10's moments, and on a slab kept an open shell's total. The lowest state is given, and that search can miss a lower one. The values in HSE06-D3(BJ), rev-vdW-DF2 and RPBE are such single points on r²SCAN+rVV10's structures, and not those methods' own minima or saddles. RPBE has no dispersion term, so can put a state that dispersion binds, as it does a large adsorbed molecule, far too high. Short launches in RPBE start each run, seed its spins, and print the charges of r²SCAN+rVV10's orbitals, which they then hold still. Their energies and forces, of which VASP can warn, aren't used.", "search": "Paths were searched with the potential PET-MAD (PET-MAD-S 1.6, learned from r²SCAN without spin), with D3(BJ) added. From 8 choices of reacting atoms it relaxed 196 poses with the bonds half made, tried to climb from 32 of them to saddles, and drove the bonds from 20 other starts, and found 47 paths, repeats included. The choices were of these sorts: at the grafted Ge, with the molecule's hydrogen going straight to the Br; at the grafted Ge, with the molecule's proton passed on by an OH bonded to one Si. A second learned potential made 172 further searches for saddles and relaxed 200 poses of the adsorbed gas. The path that is given began as the second potential's proposal. 6 of the lowest paths were then tried in DFT. The record gives one that runs downhill from the gas if there is one, and otherwise the lowest, preferring those without side reactions. Each saddle has a negative curvature in DFT, and was followed down on both sides. A lower path, or another reaction altogether, may exist. Any barrier between the gas and the path's start wasn't searched for in DFT.", "clusters": "A value “on a cluster” is the slab's in HSE06-D3(BJ), plus the named method's less HSE06-D3(BJ)'s on H7Br3GeO3Si, which is cut from each structure around the reacting atoms, with H on its 4 cut bonds. A gas is its own cluster. Those runs are PySCF's, all-electron and scalar-relativistic (X2C), with density fitting and no counterpoise correction. The functionals are in x2c-TZVPPall with added diffuse functions, and the VV10 and rVV10 terms are evaluated on densities that were converged without them. CCSD(T) is on restricted Hartree–Fock orbitals in x2c-TZVPPall, with a frozen core, and without the empty natural orbitals that MP2 and HSE06 hardly fill. MP2 adds those orbitals and the step to x2c-QZVPPall with diffuse functions, without extrapolating. Whatever the cluster leaves out, such as most of a molecule's binding by dispersion, stays the hybrid's. As a test of the cut, the change from r²SCAN+rVV10 to HSE06-D3(BJ) in the barrier differs by 0.01 eV between cluster and slab, or 1% of that value. In six other cases, ωB97M-V's values on a cluster lay a mean 0.07 eV (6%) from its values on the whole slab in our DFT code, mostly binding more, and 0.19 eV (25%) for one adsorption.", "zero_point_terms": "They are harmonic, from the vibrations of 11 atoms at and around the reacting bonds, with all the others held. Each is for r²SCAN+rVV10's own states, and needn't suit a method whose value is between others. DFT's are from central differences of 0.03 Å, which soften the turning of an X–H, so that a free H₂'s or HF's reads up to about 200i cm⁻¹. "}, "known_errors": ["This sort of step missed our check against measurements. Against 4 measured apparent activation energies, of silanes with silica's OH and of water with Al–CH₃, with zero-point terms added, r²SCAN+rVV10 was off by 0.27 eV on average (31% of their mean size), and too low in 2. On the same structures the error was 0.26 eV (30%) in HSE06-D3(BJ), 0.28 eV (33%) in rev-vdW-DF2, 0.48 eV (56%) in RPBE. Of 5 differences over 0.3 eV between those cases, r²SCAN+rVV10 had the right sign in 3, and was off by 0.45 eV (55%) on average. One reference was measured in supercritical CO₂, and one is our slope through two measured rates. No barrier of a metal precursor, or on a nitride, was checked. As a rough test of energies, one molecule's ligand exchanges in r²SCAN+rVV10 released this share of a whole cycle's measured heat, which includes the film's condensation: 72% for Al₂O₃. These checks, and any counts of repeated searches, are from calculations in our DFT code, another code. On our DFT code's structures for 81 cases, VASP's barriers and energies differed from that code's by a mean 0.016 eV in r²SCAN+rVV10 (1.4% of their mean size), by 0.009 eV or less in HSE06-D3(BJ) and RPBE (under 1%), and by 0.031 eV in rev-vdW-DF2 (3%). In the 38 quickest of 64 cases that were repeated whole, r²SCAN+rVV10's values differed by a median 0.013 eV (1%). But three of those searches ended with another path or site, and had values up to fourfold, or 1.5 eV, apart.", "In 97 random steps of this kind, searched with one potential, a second search with twice the tries found a path more than 0.1 eV lower, or one with no barrier, in 16, where barriers averaged 0.9 eV. Three slower ones hadn't ended, and neither search can find a mechanism that wasn't among its routes.", "In our DFT code, a finer k-mesh moved barriers and reaction energies by under 0.01 eV on average (under 1%), and by 0.17 eV at most.", "Energies are electronic ones, extrapolated to no smearing, with no zero-point, thermal or entropy terms and no spin–orbit coupling. They hold for this slab and coverage, and the slab's size wasn't varied for this case."], "reacting_bonds": {"site_and_mechanism": "at the grafted Ge, with the molecule's proton passed on by an OH bonded to one Si", "bonds_to_form": ["Ge112–O116", "H117–O105", "H102–Br113"], "bonds_to_break": ["O116–H117", "O105–H102", "Ge112–Br113"]}, "outcome": "One saddle was found on the path.", "values": [{"quantity": "barrier", "definition": "The energy of the saddle less that of the adsorbed complex. The path itself starts 0.28 eV above the latter, and no barrier between those two was calculated.", "eV": {"r²SCAN+rVV10": 0.92, "CCSD(T) on a cluster": 1.21, "HSE06-D3(BJ)": 1.05, "rev-vdW-DF2": 0.95, "RPBE": 1.23, "ωB97M-V on a cluster": 1.12}, "agreement": "The slab's 3 methods with dispersion span 0.13 eV, or 14% of r²SCAN+rVV10's value.", "zero_point_term_to_add_eV": {"r²SCAN+rVV10": -0.08}}, {"quantity": "saddle's energy from the gas", "definition": "The energy of the saddle less that of the reactants apart. It's negative where the saddle lies below the gas's level.", "eV": {"r²SCAN+rVV10": 0.17, "CCSD(T) on a cluster": 0.49, "HSE06-D3(BJ)": 0.32, "rev-vdW-DF2": 0.27, "RPBE": 0.86, "ωB97M-V on a cluster": 0.39}, "agreement": "The slab's 3 methods with dispersion agree on the sign, and span 0.15 eV, or 88% of r²SCAN+rVV10's value. RPBE, without dispersion, has the same sign as r²SCAN+rVV10.", "zero_point_term_to_add_eV": {"r²SCAN+rVV10": 0.03}}, {"quantity": "reverse barrier", "definition": "The energy of the saddle less that of the path's end.", "eV": {"r²SCAN+rVV10": 0.44, "CCSD(T) on a cluster": 0.71, "HSE06-D3(BJ)": 0.51, "rev-vdW-DF2": 0.45, "RPBE": 0.67, "ωB97M-V on a cluster": 0.59}, "agreement": "The slab's 3 methods with dispersion span 0.07 eV, or 16% of r²SCAN+rVV10's value.", "zero_point_term_to_add_eV": {"r²SCAN+rVV10": 0.01}}, {"quantity": "adsorption energy", "definition": "The energy of the adsorbed complex less that of the reactants apart. It's negative where the gas binds, before it reacts. Only places near the reacting sites were searched.", "eV": {"r²SCAN+rVV10": -0.74, "CCSD(T) on a cluster": -0.72, "HSE06-D3(BJ)": -0.73, "rev-vdW-DF2": -0.68, "RPBE": -0.37, "ωB97M-V on a cluster": -0.73}, "agreement": "The slab's 3 methods with dispersion agree on the sign, and span 0.06 eV, or 8% of r²SCAN+rVV10's value. RPBE, without dispersion, has the same sign as r²SCAN+rVV10.", "zero_point_term_to_add_eV": {"r²SCAN+rVV10": 0.1}}, {"quantity": "reaction energy", "definition": "The energy of the products apart less that of the reactants apart. It's negative where the step releases energy. The surface after was relaxed from this path's end, and may not be in its lowest form.", "eV": {"r²SCAN+rVV10": 0.18, "CCSD(T) on a cluster": 0.18, "HSE06-D3(BJ)": 0.29, "rev-vdW-DF2": 0.24, "RPBE": 0.22, "ωB97M-V on a cluster": 0.21}, "agreement": "The slab's 3 methods with dispersion agree on the sign, and span 0.11 eV, or 61% of r²SCAN+rVV10's value. RPBE, without dispersion, has the same sign as r²SCAN+rVV10.", "zero_point_term_to_add_eV": {"r²SCAN+rVV10": -0.03}}, {"quantity": "reaction energy before anything leaves", "definition": "The energy of the path's end less that of the reactants apart.", "eV": {"r²SCAN+rVV10": -0.27, "CCSD(T) on a cluster": -0.23, "HSE06-D3(BJ)": -0.19, "rev-vdW-DF2": -0.19, "RPBE": 0.19, "ωB97M-V on a cluster": -0.2}, "agreement": "The slab's 3 methods with dispersion agree on the sign, and span 0.08 eV, or 30% of r²SCAN+rVV10's value. RPBE, without dispersion, has the opposite sign to r²SCAN+rVV10.", "zero_point_term_to_add_eV": {"r²SCAN+rVV10": 0.02}}, {"quantity": "desorption energy of what leaves", "definition": "The energy of the products apart less that of the path's end. It includes the surface's relaxation afterwards, and no barrier to it was searched for.", "eV": {"r²SCAN+rVV10": 0.45, "CCSD(T) on a cluster": 0.41, "HSE06-D3(BJ)": 0.48, "rev-vdW-DF2": 0.42, "RPBE": 0.03, "ωB97M-V on a cluster": 0.41}, "agreement": "The slab's 3 methods with dispersion agree on the sign, and span 0.06 eV, or 13% of r²SCAN+rVV10's value.", "zero_point_term_to_add_eV": {"r²SCAN+rVV10": -0.05}}], "rate_constants": {"about": "log₁₀ of rates in s⁻¹ over one saddle at one site, by harmonic transition-state theory. Each takes its method's energies, and r²SCAN+rVV10's quantum vibrations of the atoms that the zero-point terms cover, with those under 50 cm⁻¹ raised to that. The spread is that of the methods with dispersion. It isn't the whole error, since tunnelling, other paths, anharmonic motion and the other atoms' entropy are left out. None is given where a barrier is too low for the theory, or from a molecule that the method binds by under 3kT. They haven't been checked against measurements, and aren't rates of growth or etching.", "tables": [{"of": "From the gas over the saddle. It's for a free site and an ideal gas at 1 Torr, and holds while adsorbed molecules mostly desorb again. None is given where they would mostly fill the site.", "rates": [{"celsius": 100, "log10_per_second": {"r²SCAN+rVV10": -1.4, "CCSD(T) on a cluster": -5.6, "HSE06-D3(BJ)": -3.3, "rev-vdW-DF2": -2.6, "RPBE": -10.6, "ωB97M-V on a cluster": -4.3}, "spread_in_decades": 4.2}, {"celsius": 200, "log10_per_second": {"r²SCAN+rVV10": -1.0, "CCSD(T) on a cluster": -4.4, "HSE06-D3(BJ)": -2.6, "rev-vdW-DF2": -2.0, "RPBE": -8.3, "ωB97M-V on a cluster": -3.3}, "spread_in_decades": 3.4}, {"celsius": 300, "log10_per_second": {"r²SCAN+rVV10": -0.8, "CCSD(T) on a cluster": -3.6, "HSE06-D3(BJ)": -2.1, "rev-vdW-DF2": -1.6, "RPBE": -6.8, "ωB97M-V on a cluster": -2.7}, "spread_in_decades": 2.8}, {"celsius": 400, "log10_per_second": {"r²SCAN+rVV10": -0.6, "CCSD(T) on a cluster": -3.0, "HSE06-D3(BJ)": -1.7, "rev-vdW-DF2": -1.3, "RPBE": -5.8, "ωB97M-V on a cluster": -2.3}, "spread_in_decades": 2.4}]}, {"of": "From the adsorbed complex over the saddle. The molecule can desorb instead, so this doesn't rank gases by how readily they react.", "rates": [{"celsius": 100, "log10_per_second": {"r²SCAN+rVV10": 0.2, "CCSD(T) on a cluster": -3.8, "HSE06-D3(BJ)": -1.6, "rev-vdW-DF2": -0.2, "RPBE": -4.0, "ωB97M-V on a cluster": -2.5}, "spread_in_decades": 4.0}, {"celsius": 200, "log10_per_second": {"r²SCAN+rVV10": 2.5, "CCSD(T) on a cluster": -0.7, "HSE06-D3(BJ)": 1.0, "rev-vdW-DF2": 2.1, "RPBE": -0.8, "ωB97M-V on a cluster": 0.3}, "spread_in_decades": 3.2}, {"celsius": 300, "log10_per_second": {"r²SCAN+rVV10": 3.9, "CCSD(T) on a cluster": 1.3, "HSE06-D3(BJ)": 2.7, "rev-vdW-DF2": 3.6, "RPBE": 1.2, "ωB97M-V on a cluster": 2.1}, "spread_in_decades": 2.6}, {"celsius": 400, "log10_per_second": {"r²SCAN+rVV10": 4.9, "CCSD(T) on a cluster": 2.7, "HSE06-D3(BJ)": 3.9, "rev-vdW-DF2": 4.6, "RPBE": 2.6, "ωB97M-V on a cluster": 3.4}, "spread_in_decades": 2.2}]}, {"of": "Backwards from the path's end over the saddle. The molecule can desorb instead, so this doesn't rank gases by how readily they react.", "rates": [{"celsius": 100, "log10_per_second": {"r²SCAN+rVV10": 5.5, "CCSD(T) on a cluster": 1.8, "HSE06-D3(BJ)": 4.5, "rev-vdW-DF2": 5.4, "RPBE": null, "ωB97M-V on a cluster": 3.5}, "spread_in_decades": 3.7}, {"celsius": 200, "log10_per_second": {"r²SCAN+rVV10": 6.7, "CCSD(T) on a cluster": 3.8, "HSE06-D3(BJ)": 6.0, "rev-vdW-DF2": 6.6, "RPBE": null, "ωB97M-V on a cluster": 5.1}, "spread_in_decades": 2.9}, {"celsius": 300, "log10_per_second": {"r²SCAN+rVV10": 7.5, "CCSD(T) on a cluster": 5.1, "HSE06-D3(BJ)": 6.9, "rev-vdW-DF2": 7.4, "RPBE": null, "ωB97M-V on a cluster": 6.2}, "spread_in_decades": 2.4}, {"celsius": 400, "log10_per_second": {"r²SCAN+rVV10": 8.0, "CCSD(T) on a cluster": 6.0, "HSE06-D3(BJ)": 7.5, "rev-vdW-DF2": 8.0, "RPBE": null, "ωB97M-V on a cluster": 6.9}, "spread_in_decades": 2.0}]}]}, "notes": ["A separate search over sites and conformers found no product of this equation alone that lies more than 0.05 eV below this path's.", "HSE06-D3(BJ)'s exact exchange is on VASP's coarser grid (PRECFOCK = Fast). "], "states": {"about": "All of these are r²SCAN+rVV10's, unless a key names another method. An atom's number is its place in the cell, and a bonded neighbour is any atom within about 1.3 times the sum of the covalent radii, which at a saddle can be a mere contact. Energies count from the surface before the step, with any arriving gas far away. An imaginary wavenumber is from DFT's curvature along a direction that the optimiser's model gave, so its size is roughly a lower limit. Stiff vibrations are the harmonic ones above 1300 cm⁻¹, of the atoms around the reacting bonds alone. A slab's gap and edges are those of the whole thin slab at its k-points, surface states and underside included, so they aren't the material's own. Where a molecule has no bound empty level, its LUMO is a state of its box. The dipole is the whole cell's, and is positive where its positive end is on top. Bader's charges are from VASP's smooth valence density, in basins that critic2 found, and in tests lay up to 0.23 e from those of our DFT code (about 6% of Si's, and 10% of H's). ", "in_order": [{"state": "the surface before the step", "is": "a minimum", "lengths_Å": {"H102–Br113": 4.37, "O105–H102": 0.96, "Ge112–Br113": 2.28}, "stiff_vibrations_per_cm": [3774], "bonded_neighbours_Å": {"H102": "O105 0.96", "O105": "H102 0.96, Si81 1.62", "Ge112": "O98 1.75, Br114 2.27, Br115 2.27, Br113 2.28", "Br113": "Ge112 2.28"}, "bader_charges_e": {"H102": 0.7, "O105": -1.49, "Ge112": 1.78, "Br113": -0.39}, "gap_eV": {"r²SCAN+rVV10": 4.4, "HSE06-D3(BJ)": 5.32}, "band_edges_from_the_vacuum_eV": {"r²SCAN+rVV10": {"highest_filled": -7.92, "lowest_empty": -3.52}, "HSE06-D3(BJ)": {"highest_filled": -8.48, "lowest_empty": -3.16}}, "dipole_e_Å": -0.03}, {"state": "the arriving gas", "is": "a molecule of H₂O", "lengths_Å": {"O116–H117": 0.96}, "stiff_vibrations_per_cm": [1629, 3778, 3882], "bonded_neighbours_Å": {"O116": "H117 0.96, H118 0.96", "H117": "O116 0.96"}, "bader_charges_e": {"O116": -1.25, "H117": 0.62}, "homo_lumo_gap_eV": {"r²SCAN+rVV10": 7.19, "HSE06-D3(BJ)": 7.95}}, {"state": "the adsorbed complex", "is": "a minimum off the path, the lowest that was found with the gas whole, which may lie at another site", "energy_eV": -0.74, "lengths_Å": {"O116–H117": 0.96, "O116–H103": 1.78, "H118–O108": 1.78}, "stiff_vibrations_per_cm": [1650, 3416, 3788, 3830], "bonded_neighbours_Å": {"H103": "O99 0.97", "O108": "H111 0.97, Si84 1.64", "O116": "H117 0.96, H118 0.98", "H117": "O116 0.96", "H118": "O116 0.98"}, "bader_charges_e": {"H103": 0.69, "O108": -1.49, "O116": -1.31, "H117": 0.66, "H118": 0.68, "sum over the atoms from the gas": 0.02}, "gap_eV": {"r²SCAN+rVV10": 4.38, "HSE06-D3(BJ)": 5.31}, "dipole_e_Å": 0.27}, {"state": "the path's start", "is": "a minimum", "energy_eV": -0.46, "lengths_Å": {"Ge112–O116": 2.21, "H117–O105": 1.71, "H102–Br113": 4.1, "O116–H117": 0.99, "O105–H102": 0.96, "Ge112–Br113": 2.31}}, {"state": "the saddle", "is": "a saddle", "energy_eV": 0.17, "lengths_Å": {"Ge112–O116": 1.85, "H117–O105": 1.27, "H102–Br113": 1.96, "O116–H117": 1.14, "O105–H102": 1.04, "Ge112–Br113": 3.23}, "angles_deg": {"H117–O116–Ge112": 121, "Br113–Ge112–O116": 76, "O116–H117–O105": 173, "H102–O105–H117": 93, "O105–H102–Br113": 156, "Ge112–Br113–H102": 82}, "stiff_vibrations_per_cm": [1325, 1705, 2552, 3362], "bonded_neighbours_Å": {"H102": "O105 1.04", "O105": "H102 1.04, Si81 1.65", "Ge112": "O98 1.75, O116 1.85, Br115 2.26, Br114 2.30", "Br113": "none", "O116": "H118 0.99, H117 1.14, Ge112 1.85", "H117": "O116 1.14"}, "bader_charges_e": {"H102": 0.62, "O105": -1.45, "Ge112": 1.99, "Br113": -0.66, "O116": -1.3, "H117": 0.69}, "gap_eV": {"r²SCAN+rVV10": 2.95, "HSE06-D3(BJ)": 3.81}, "dipole_e_Å": -0.39}, {"state": "the path's end", "is": "a minimum", "energy_eV": -0.27, "lengths_Å": {"Ge112–O116": 1.76, "H117–O105": 0.99, "H102–Br113": 1.46, "O116–H117": 1.68, "O105–H102": 1.76, "Ge112–Br113": 5.0}, "stiff_vibrations_per_cm": [2128, 3281, 3494], "bonded_neighbours_Å": {"H102": "Br113 1.46", "O105": "H117 0.99, Si81 1.62", "Ge112": "O98 1.76, O116 1.76, Br115 2.25, Br114 2.27", "Br113": "H102 1.46", "O116": "H118 0.98, Ge112 1.76", "H117": "O105 0.99"}, "bader_charges_e": {"H102": 0.27, "O105": -1.5, "Ge112": 2.02, "Br113": -0.28, "O116": -1.26, "H117": 0.72}, "gap_eV": {"r²SCAN+rVV10": 4.44, "HSE06-D3(BJ)": 5.4}, "dipole_e_Å": -0.17}, {"state": "the surface after the step", "is": "a minimum", "lengths_Å": {"Ge112–O116": 1.76, "H117–O105": 0.98, "O116–H117": 1.75}, "stiff_vibrations_per_cm": [3474, 3527], "bonded_neighbours_Å": {"O105": "H117 0.98, Si81 1.60", "Ge112": "O116 1.76, O98 1.76, Br115 2.26, Br114 2.27", "O116": "H118 0.98, Ge112 1.76", "H117": "O105 0.98"}, "bader_charges_e": {"O105": -1.53, "Ge112": 2.02, "O116": -1.27, "H117": 0.72}, "gap_eV": {"r²SCAN+rVV10": 5.04, "HSE06-D3(BJ)": 6.03}, "band_edges_from_the_vacuum_eV": {"r²SCAN+rVV10": {"highest_filled": -8.06, "lowest_empty": -3.02}, "HSE06-D3(BJ)": {"highest_filled": -8.69, "lowest_empty": -2.66}}, "dipole_e_Å": -0.1}, {"state": "the leaving gas", "is": "a molecule of HBr", "lengths_Å": {"H102–Br113": 1.42}, "stiff_vibrations_per_cm": [2649], "bonded_neighbours_Å": {"H102": "Br113 1.42", "Br113": "H102 1.42"}, "bader_charges_e": {"H102": 0.13, "Br113": -0.13}, "homo_lumo_gap_eV": {"r²SCAN+rVV10": 6.78, "HSE06-D3(BJ)": 7.31}}]}, "structures": {"about": "Positions in Å of the reacting groups and the atoms that hold them, with the vacuum along +z. The slab is periodic in its plane, so two bonded atoms may be printed a cell apart. The minima and saddles are r²SCAN+rVV10's.", "the path's start": "Si81 5.12 12.30 12.77; O98 1.39 11.28 13.77; H102 5.75 11.81 14.85; O105 4.98 11.68 14.28; Ge112 1.14 10.81 15.46; Br113 2.20 12.32 16.84; Br114 0.61 8.62 15.94; Br115 -1.06 11.69 15.69; O116 3.18 9.98 15.33; H117 3.82 10.63 14.94; H118 3.32 9.15 14.82", "the saddle": "Si81 5.16 12.35 12.76; O98 1.24 11.03 14.00; H102 4.51 12.48 14.91; O105 4.97 11.77 14.30; Ge112 1.80 10.30 15.49; Br113 3.05 13.25 15.95; Br114 1.27 8.07 15.56; Br115 0.81 11.05 17.37; O116 3.62 10.04 15.27; H117 4.26 10.83 14.74; H118 3.85 9.16 14.89", "the path's end": "Si81 5.14 12.30 12.83; O98 1.29 11.11 13.87; H102 4.61 13.29 15.26; O105 5.04 11.82 14.37; Ge112 1.75 10.29 15.35; Br113 4.21 14.62 15.72; Br114 0.45 8.46 15.70; Br115 1.58 11.83 16.99; O116 3.46 9.87 15.26; H117 4.46 11.09 14.67; H118 3.70 9.07 14.76"}, "run_times": ["search for the lowest product with the learned potential PET-MAD and D3(BJ), 2 runs (117 to 118 atoms): 278 to 565 s each on 16 vCPUs (AMD EPYC, Intel Xeon).", "first guesses at the step's saddles with the learned potential PET-MAD and D3(BJ), 2 runs (117 to 118 atoms): 399 to 642 s each on 16 vCPUs (AMD EPYC).", "relaxations with a learned potential, and not DFT, 3 runs (115 to 118 atoms): 26 to 63 s each on one shared H100.", "checks of the proposed structures with the learned potential PET-MAD and D3(BJ), 3 runs (117 to 118 atoms): 29 to 207 s each on 8 vCPUs (AMD EPYC, Intel Xeon).", "search for the step's paths with the learned potential PET-MAD and D3(BJ) (118 atoms): 4,090 s on 16 vCPUs (AMD EPYC).", "searches for saddles and their ends with a learned potential, and not DFT, 3 runs (118 atoms): 31 to 170 s each on one shared H100.", "single points of a molecule or a capped cluster in HSE06-D3(BJ), ωB97M-V, r²SCAN+rVV10, in a triple-zeta basis, in PySCF, 4 runs (2 to 13 atoms): 8 to 121 s each on 8 vCPUs (AMD EPYC, Intel Xeon).", "CCSD(T) of a molecule or a capped cluster in a triple-zeta basis, with MP2 in a quadruple-zeta one, in PySCF, 3 runs (12 to 15 atoms): 948 to 2,876 s each on 16 vCPUs (AMD EPYC, Intel Xeon).", "CCSD(T) of a molecule or a capped cluster in a triple-zeta basis, with MP2 in a quadruple-zeta one, in PySCF, 2 runs (2 to 3 atoms): 9 s each on 8 vCPUs (AMD EPYC, Intel Xeon).", "single points of a molecule or a capped cluster in HSE06-D3(BJ), ωB97M-V, r²SCAN+rVV10, in a triple-zeta basis, in PySCF, 3 runs (15 atoms): 92 to 120 s each on 16 vCPUs (AMD EPYC, Intel Xeon).", "CCSD(T) of a molecule or a capped cluster in a triple-zeta basis, with MP2 in a quadruple-zeta one, in PySCF, in which at least one calculation stopped for want of memory, 2 runs (15 atoms): 45 to 48 s each on 16 vCPUs (AMD EPYC).", "CCSD(T) of a molecule or a capped cluster in a triple-zeta basis, with MP2 in a quadruple-zeta one, in PySCF, 2 runs (15 atoms): 1,500 to 1,821 s each on 32 vCPUs (AMD EPYC, Intel Xeon)."]}